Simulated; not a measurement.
{"property": "capture of carriers at a defect's level", "host": "wurtzite AlN", "formula": "AlN", "space_group": "P6_3mc", "defect": "B on a site of Al next to Li on a site of Al", "symbol": "B_Al–Li_Al", "level": "(0/-1)", "series": ["Capture at the levels of B_Al–Li_Al in wurtzite AlN", "Capture at the (0/-1) level of B_Al in wurtzite AlN, alone and with a neighbouring defect", "Capture at the (0/-1) level of Li_Al in wurtzite AlN, alone and with a neighbouring defect"], "method": "Every value is calculated by DFT, and not measured, in our plane-wave PAW DFT code. Each is under its method's name: the screened hybrid HSE06; DD-r²SCAN, which is r²SCAN with a share of 1/ε∞ = 0.236 of unscreened exact exchange; the middle-range hybrid HISS; or plain r²SCAN, whose gap is too narrow. The cell has 160 sites, on r²SCAN's lattice, with one mean-value k-point and smooth cutoffs centred on 480 eV (HSE06 and HISS) and 510 eV (DD-r²SCAN and r²SCAN). Each charge's start came from a search of many sites, shapes and spins in r²SCAN and HSE06, on an earlier build. HSE06 relaxed those starts. To find two states that a downhill path joins, one charge's structure is then given the other charge and relaxed. Each method relaxed both states at those spins, and followed each along the line through the minima, with closed shells kept unpolarised. Lower electronic states were searched for at both minima's structures, and not at the other points. The points take a looser SCF tolerance than the default, which moved a test's energy by under 0.2 meV. Where the carrier leaves its orbital on the defect, the difference of the two curves is extended as a straight line. Levels have Kumagai and Oba's correction (Phys. Rev. B 89, 195205), and count from that method's own band edges. The ions beyond the cell are added, as a second vibration that a point charge displaces, to the relaxation energies, Huang–Rhys factors, light, barriers and cross-sections. Cross-sections follow Alkauskas, Yan and Van de Walle (Phys. Rev. B 90, 075202), on each method's anharmonic curves. All take HSE06's electron–phonon coupling with the bands within 26 meV of the edge, uncorrected for the cell's charge, and a point charge's Sommerfeld factor at HSE06's harmonic mean mass. That analysis is by our own code. There is no spin–orbit coupling, dispersion term, vibrational entropy or narrowing of the gap by vibrations.", "lab_check": {"result": "This kind missed most of the marks that were set before it was compared with measurements. Only its levels passed. The figures are HSE06's, mostly for Si, Ge and GaN, and no gate oxide or silicon nitride was checked.", "levels": "Passed in HSE06 and DD-r²SCAN, and missed in the other two. 55 of 57 were found, and missed by 0.13 eV on average (10% of the gap), and by up to 0.67. DD-r²SCAN's missed by 0.13, HISS's by 0.18 and r²SCAN's by 0.28. Differences within a host missed by 0.14 eV, which is 90% of their mean size, though those over 0.2 eV had the right sign in 93% of pairs. The only three in oxides (Ga₂O₃ and ZnO) were all about 0.4 eV too shallow (34 to 71% of their depth). HSE06's gaps of GaN and AlN are 8% too narrow, and the other hybrids' 5 to 16% too wide. Oxides' gaps may be further off.", "relaxation_energies": "Missed. 20 were too large by 0.17 eV on average (53% of the measured mean), as an offset and not a factor, and the other hybrids' were larger still. In GaN about 0.07 eV of that comes from how the measured ones are defined. Changes within a host were good to 28%, and those over 0.1 eV had the right sign in 96% of pairs. Ten phonon energies were 37% too low, largely as they leave out the ions beyond the cell.", "light": "Missed. All 16 energies were too low, by 0.45 eV on average (17%; DD-r²SCAN's missed by 12% and HISS's by 11%) and by up to 1.3 in ZnO, though changes over 0.2 eV within a host all had the right sign. Ten widths in GaN were within 11% on average, but their order was unreliable.", "cross_sections": "Missed badly. 30 of 44 got a value. The 16 that release under three times their relaxation energy were off by a median factor of 10, and by up to 10⁵. The other 14 were off by a median factor of about 6,000, and by up to 10¹⁰ or more, nearly all too low, as were all 7 at attractive centres.", "barriers": "Missed. The cross-sections' own had a value for only 11, which missed by 0.02 eV on average, or as much as their size. Of the 16 classical barriers on the curves, 8 were under 0.1 eV, and the rest were 0.12 to 2.3 eV. So a high barrier or a small cross-section here doesn't show that the real capture is slow."}, "known_error": "A random sample, of 69 levels of 25 defects, was repeated in HSE06 in a cell about twice as large, at one k-point. In gaps over 2 eV the levels moved by 0.3% of the gap on average, the relaxation energies by 1.5% of their mean and the barriers by 5% of theirs. In narrower gaps those were 1.3%, 7% and 27%, the last mostly in a few cases. Cross-sections typically moved under twofold, but at worst by over 10⁵ (in Ge). By the later, fuller set of those repeats, about one in nine distances between the minima, and one in seven Huang–Rhys factors, moved by 10% or more. Searching 26 crossings in all coordinates changed their barriers by about 20% of their mean, and lowered 5 by over 0.1 eV. In a small cell, VASP's HSE06 repeated 172 sums of the two relaxation energies to 0.3% of their mean in the wider gaps, and to 0.5% in the narrower. In one more it ended in another electronic state, and was 55% higher. A barrier that rests on an extended curve is rough. Searching 61 defects again, with three times the random moves, found a lower state at 7 of their 183 stable charges (4%).", "definitions": "Q is the mass-weighted distance along the straight line from the higher charge's minimum (x = 0) to the lower's (x = 1). A charge's relaxation energy is its energy at the other's structure above its own minimum. Its phonon energy is from the cell's curvature along Q about that minimum, and its Huang–Rhys factor counts the phonons in its relaxation. A barrier on the curves is the least classical energy at which the two states meet, with the carrier at its band's edge. Tunnelling or a crossing off the line can make a real activation energy far lower, and a repulsive centre's field adds to it. Marcus's is (released − λ)²/4λ, for the mean relaxation energy λ, where the two are within twofold. A capture is inverted if it releases more than the final charge's relaxation energy. Light's energies are vertical ones, between the level and that band's edge. They're given where they lie in the gap and both charges keep the carrier on the defect, and don't show that it glows. A width is at half height, for a Gaussian. It takes one vibration along the line for all those in the cell, and so is narrower than they would give wherever soft and stiff ones both take part. A cross-section is for direct capture by many phonons alone, into one final structure, and is the coefficient over √(3kT/m), with the density-of-states mass. It leaves out capture through excited or hydrogen-like states, other vibrations, Auger capture and light, so a real one can be far larger. The carrier is taken to be in its band, though many oxides trap holes by themselves. A host's atom between the sites, with an empty site beside it, has sometimes just swung aside by about 1 Å, with its bonds whole. A small v is a vacancy.", "notes_with_values_in_HSE06_unless_they_name_another_method": ["Some of these results are doubtful; see the notes after them."], "band_gap_eV": {"HSE06": 5.59, "DD-r²SCAN": 6.65, "HISS": 6.62, "r²SCAN": 4.91}, "level_above_valence_band_eV": {"HSE06": 1.16, "DD-r²SCAN": 1.69, "HISS": 1.6, "r²SCAN": 0.73}, "distance_between_the_minima_u½Å": {"HSE06": 1.16, "DD-r²SCAN": 1.22, "HISS": 1.27, "r²SCAN": 0.95}, "longest_move_of_an_atom_Å": {"HSE06": 0.26, "DD-r²SCAN": 0.27, "HISS": 0.28, "r²SCAN": 0.21}, "part_of_each_relaxation_energy_from_ions_beyond_the_cell_eV": 0.2, "states": [{"charge": 0, "net_spin_μB": 2, "structure_in_HSE06": "One B lies on a 4-fold site of Al, with 4 N at 1.61 to 1.66 Å. One Li lies on a 4-fold site of Al, with 4 N at 1.89 to 2.33 Å. Those two atoms are 3.28 Å apart.", "relaxation_energy_eV": {"HSE06": 0.67, "DD-r²SCAN": 0.81, "HISS": 0.91, "r²SCAN": 0.47}, "phonon_energy_meV": {"HSE06": 55, "DD-r²SCAN": 58, "HISS": 60, "r²SCAN": 52}, "Huang_Rhys_factor": {"HSE06": 10.0, "DD-r²SCAN": 12.0, "HISS": 14.0, "r²SCAN": 7.0}}, {"charge": -1, "net_spin_μB": 1, "structure_in_HSE06": "One B lies on a 4-fold site of Al, with 4 N at 1.60 to 1.67 Å. One Li lies on a 4-fold site of Al, with 4 N at 1.94 to 2.47 Å. Those two atoms are 3.34 Å apart.", "relaxation_energy_eV": {"HSE06": 0.81, "DD-r²SCAN": 0.93, "HISS": 1.01, "r²SCAN": 0.56}, "phonon_energy_meV": {"HSE06": 67, "DD-r²SCAN": 69, "HISS": 70, "r²SCAN": 65}, "Huang_Rhys_factor": {"HSE06": 11.0, "DD-r²SCAN": 12.0, "HISS": 13.0, "r²SCAN": 7.4}}], "electron_capture": {"reaction": "B_Al–Li_Al(0) + e⁻ → B_Al–Li_Al(-1)", "centre": "neutral", "energy_released_eV": {"HSE06": 4.44, "DD-r²SCAN": 4.96, "HISS": 5.01, "r²SCAN": 4.17}, "barrier_rests_on_an_extended_curve_in": "HSE06, DD-r²SCAN, HISS and r²SCAN", "barrier_on_the_curves_eV": {"HSE06": "over 2.5", "DD-r²SCAN": "over 2.5", "HISS": "over 2.5", "r²SCAN": "over 2.5"}, "Marcus's_barrier_eV": {"HSE06": "over 2.5", "DD-r²SCAN": "over 2.5", "HISS": "over 2.5", "r²SCAN": "over 2.5"}, "emitted_light_eV": {"HSE06": 3.63, "DD-r²SCAN": 4.03, "HISS": 4.0, "r²SCAN": 3.61}, "its_width_at_0_K_eV": {"HSE06": 0.54, "DD-r²SCAN": 0.6, "HISS": 0.63, "r²SCAN": 0.47}, "absorbed_light_that_frees_the_carrier_eV": {"HSE06": 5.11, "DD-r²SCAN": 5.77, "HISS": 5.92, "r²SCAN": 4.65}, "doubts_on_the_cross_section": "In HSE06 the capture releases over three times its relaxation energy, where one vibration gives far too little, and other routes usually take over.", "direct_multiphonon_cross_section_at_300_K_cm²": {"HSE06": "under 1e-24", "DD-r²SCAN": "under 1e-24", "HISS": "under 1e-24", "r²SCAN": "under 1e-24"}, "in_HSE06": {"coupling_eV_per_u½Å": 0.0078, "coupling_taken_at": "B_Al–Li_Al(-1)", "Sommerfeld_factor_at_300_K": 1.0}}, "hole_capture": {"reaction": "B_Al–Li_Al(-1) + h⁺ → B_Al–Li_Al(0)", "centre": "attractive", "energy_released_eV": {"HSE06": 1.16, "DD-r²SCAN": 1.69, "HISS": 1.6, "r²SCAN": 0.73}, "barrier_rests_on_an_extended_curve_in": "HSE06, DD-r²SCAN, HISS and r²SCAN", "barrier_on_the_curves_eV": {"r²SCAN": 0.05}, "Marcus's_barrier_eV": {"HSE06": 0.06, "DD-r²SCAN": 0.19, "HISS": 0.11, "r²SCAN": 0.02}, "emitted_light_eV": {"HSE06": 0.49, "DD-r²SCAN": 0.88, "HISS": 0.7, "r²SCAN": 0.26}, "its_width_at_0_K_eV": {"DD-r²SCAN": 0.52}, "absorbed_light_that_frees_the_carrier_eV": {"HSE06": 1.96, "DD-r²SCAN": 2.62, "HISS": 2.62, "r²SCAN": 1.3}, "doubts_on_the_cross_section": "With the coupling at B_Al–Li_Al(-1) instead, HSE06 gives 8.6e-15 cm². A value over 2.7e-14 cm² passes what s-wave scattering allows at 300 K, so it only shows that the capture is very fast.", "direct_multiphonon_cross_section_at_300_K_cm²": {"HSE06": 2e-13, "DD-r²SCAN": 1.1e-14, "HISS": 9.6e-14, "r²SCAN": 5.2e-13}, "its_range_among_the_hybrids_in_decades": 1.3, "in_HSE06": {"coupling_eV_per_u½Å": 0.15, "coupling_taken_at": "B_Al–Li_Al(0)", "Sommerfeld_factor_at_300_K": 16.0, "coefficient_at_300_K_cm³_per_s": 1.9e-06, "cross_section_cm²": {"150 K": 3.6e-13, "450 K": 1.6e-13}, "its_activation_energy_near_300_K_eV": -0.02}}, "agreement_between_methods": {"the_level_lies": {"in the gap's lower half": "HSE06, DD-r²SCAN, HISS and r²SCAN"}, "the_lower_barrier_on_the_curves_is": {"the hole's": "HSE06, DD-r²SCAN, HISS and r²SCAN"}, "the_electron's_capture_is": {"inverted": "HSE06, DD-r²SCAN, HISS and r²SCAN"}, "the_hole's_capture_is": {"inverted": "HSE06, DD-r²SCAN, HISS and r²SCAN"}, "range_of_λ_among_the_hybrids_as_percent_of_its_mean": 26}, "atoms_in_HSE06": {"orbital_that_takes_the_carrier": "By Löwdin's projections at x = 0.5 and one k-point, which can make like atoms differ, it has 55% on N7 (mostly p), 9% on N5 (mostly p), 7% on N6 (mostly p) and 5% on N8 (mostly p), and 4% on the half of the atoms that is furthest from the defect.", "bonds_and_near_distances_that_change_most_Å_from_0_to_-1": ["N7–Li1 2.276 → 1.972", "N1–Li1 2.325 → 2.474", "Al1–N7 1.893 → 1.820", "Al2–N7 1.896 → 1.833", "Al3–N7 1.894 → 1.833", "N6–Li1 1.907 → 1.957"], "columns": "atom | place at x = 0, in Å from the defect's middle | move to x = 1, in Å | moments at x = 0 and 1, in μB | Bader charges likewise", "nearest_atoms": ["B1 | -1.64 -0.01 0.10 | 0.01 -0.01 0.01 | 0.02 0.02 | 2.19 2.19", "Li1 | 1.64 0.01 -0.10 | 0.08 0.05 0.24 | 0.04 0.02 | 0.87 0.87", "N1 | -0.46 -0.92 -0.51 | -0.01 0.00 0.00 | 0.68 0.68 | -1.75 -1.75", "N2 | -1.58 1.54 -0.45 | 0.00 0.00 0.00 | 0.00 0.00 | -2.39 -2.39", "N3 | -1.58 -0.03 1.75 | 0.00 0.00 0.00 | 0.00 0.00 | -2.40 -2.40", "N4 | -2.96 -0.83 -0.46 | -0.01 0.00 0.00 | 0.09 0.08 | -2.33 -2.33", "N5 | 1.54 1.85 -0.53 | 0.01 0.01 -0.03 | 0.07 0.01 | -2.40 -2.44", "N6 | 3.20 -1.00 -0.52 | 0.01 0.00 -0.02 | 0.05 0.01 | -2.41 -2.44", "N7 | 1.54 -0.04 2.17 | -0.01 -0.01 -0.07 | 0.64 0.02 | -1.85 -2.44", "Al1 | -0.09 -0.94 2.50 | 0.07 0.04 0.00 | 0.03 0.00 | 2.48 2.48", "Al2 | 3.15 -0.97 2.55 | -0.07 0.04 0.00 | 0.02 0.00 | 2.48 2.48", "Al3 | 1.55 1.82 2.55 | 0.00 -0.09 -0.01 | 0.02 0.00 | 2.48 2.48", "N8 | -0.03 -0.93 4.41 | -0.02 -0.01 0.02 | 0.05 0.00 | -2.45 -2.48"]}, "curves_in_HSE06": {"columns": "x | Q in u½Å | the cell's energy in eV above its own minimum, of B_Al–Li_Al(0) | of B_Al–Li_Al(-1). Brackets mark a point that the curve leaves out, as one charge's electrons are changing their state there or before it, and a dash one that wasn't obtained.", "points": ["-2.31 | -2.70 | 2.597 | –", "-1.69 | -1.97 | 1.396 | –", "-1.10 | -1.28 | 0.596 | –", "-0.53 | -0.62 | 0.141 | (1.092)", "0.00 | 0.00 | 0.000 | 0.609", "0.25 | 0.29 | 0.031 | 0.364", "0.50 | 0.58 | 0.124 | 0.170", "0.75 | 0.87 | 0.273 | 0.044", "1.00 | 1.16 | 0.469 | 0.000", "1.45 | 1.69 | (0.782) | 0.159", "1.86 | 2.17 | – | 0.626", "2.25 | 2.63 | – | 1.431", "2.64 | 3.07 | – | 2.639"]}, "host_crystal": {"primitive_cell_Å": ["3.1071 0.0000 0.0000", "-1.5536 2.6908 0.0000", "0.0000 0.0000 4.9789"], "supercell_matrix": [[-4, 0, 0], [1, -2, 2], [2, 5, 0]], "nearest_image_Å": 12.4, "means_over_directions_in_r²SCAN": {"optical_permittivity": 4.24, "static_permittivity": 8.23, "mean_longitudinal_optical_phonon_meV": 113}, "masses_of_one_band_and_valley_in_HSE06": {"electron": {"density_of_states": 0.3, "harmonic_mean": 0.3}, "hole": {"density_of_states": 1.6, "harmonic_mean": 0.64}}}, "notes_on_the_results": {"notes_with_values_in_HSE06_unless_they_name_another_method": ["In r²SCAN the carrier moves to other atoms on the way to the conduction band, and the curves follow it. Its first orbital might give a lower barrier."]}, "run_times": ["HSE06 relaxation and search for lower electronic states in our DFT code, 3 runs (160 atoms): 21 to 27 s each on one H100.", "HSE06 in our DFT code: both charges' relaxations, the points of both curves, and the searches for lower electronic states (160 atoms): 129 s on one H100.", "HSE06 relaxation of the perfect supercell, and band edges in the primitive cell, in our DFT code (160 atoms): 16 s on one H200.", "HSE06 electron–phonon couplings with the band edges in our DFT code (160 atoms): 99 s on one H100.", "DD-r²SCAN in our DFT code: both charges' relaxations, the points of both curves, and the searches for lower electronic states (160 atoms): 190 s on one H100.", "DD-r²SCAN relaxation of the perfect supercell, and band edges in the primitive cell, in our DFT code (160 atoms): 17 s on one H200.", "HISS in our DFT code: both charges' relaxations, the points of both curves, and the searches for lower electronic states (160 atoms): 206 s on one H100.", "HISS relaxation of the perfect supercell, and band edges in the primitive cell, in our DFT code (160 atoms): 34 s on one H200.", "r²SCAN in our DFT code: both charges' relaxations, the points of both curves, and the searches for lower electronic states (160 atoms): 539 s on 32 vCPUs (Intel Xeon 6975P-C).", "r²SCAN relaxation of the perfect supercell, and band edges in the primitive cell, in our DFT code (160 atoms): 12 s on one H200."]}